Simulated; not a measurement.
{"formula": "CuInTe2", "space_group": "I-42d", "property": "the elastic constants, and the bulk, shear and Young's moduli", "method": {"name": "small strains, starting from the crystal as relaxed in revTPSS", "program": "VASP 6.6.1", "run_in": "revTPSS", "as_run": ["VASP strained the relaxed crystal, in revTPSS."], "in_general": "The cell is strained slightly along each independent direction, its atoms are relaxed, and the elastic constants are read from the stresses, in the ground state's own method and magnetic order. The moduli are Hill's means for a dense polycrystal at 0 K. They say how a perfect crystal gives at first, and nothing of when it yields or breaks. Our DFT code, VASP or ABINIT gives the forces and stresses, and our own scripts fit the constants to them. Outside our DFT code they also relax the atoms, and they correct VASP's stress for its cutoff."}, "notes": ["VASP strained the relaxed crystal, in revTPSS."], "structure": {"cell": {"a": 6.219, "c": 12.41}, "sites": [["Cu", "4a", 0, 0, 0], ["In", "4b", 0, 0, 0.5], ["Te", "8d", 0.2145, 0.25, 0.125]], "relaxed_in": "revTPSS", "starting_structure": "a measured one from the Crystallography Open Database"}, "values": {"bulk_modulus_in_GPa": 48, "shear_modulus_in_GPa": 20, "Young's_modulus_in_GPa": 52}, "notes_on_the_results": {"notes": ["Elastic constants in GPa (atoms relaxed under strains of about 1%, x along a and y in the plane of a and b): C₁₁ = 64.4, C₁₂ = 40.0, C₁₃ = 39.6, C₃₃ = 63.4, C₄₄ = 27.1, C₆₆ = 27.7.", "A polycrystal, by Hill's mean: bulk modulus 47.9 GPa, shear modulus 19.7 GPa, Young's modulus 52.0 GPa, Poisson's ratio 0.32."]}, "run_times": {"this_calculation": ["The learned potential PET-OMat, finite-difference Hessian to precondition DFT's relaxation, 4 runs (8 atoms): 9 to 11 s each on 4 vCPUs (AMD EPYC), summing to 40 s.", "VASP, revTPSS relaxation in a fixed cell for the elastic constants, 4 runs (8 atoms, 11×11×11 k-mesh, 3 steps): 11 to 23 min each on 32 vCPUs, summing to 71 min.", "Together these used 38 vCPU-hours."]}}